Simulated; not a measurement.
{"formula": "Fr2IBr", "space_group": "R-3m", "property": "refractive index and optical absorption", "method": {"name": "r²SCAN+rVV10 by independent particles, moved to HSE06's gap, without excitons, local fields, phonons or spin–orbit coupling", "program": "dft", "known_error": "In our tests on 54 crystals with direct gaps over 1.2 eV, it missed the refractive index measured below the gap by 3% on average, while Abbe numbers were about a quarter too high, and absorption near the edge was often only half the measured."}, "notes": ["If p, d or f levels of I form a band edge, spin–orbit coupling mixes them, which can shrink the spread between polarisations.", "The onsets rest on HSE06's gap, which is too narrow in such halides, and leave out excitons, which lower a real edge and so take back part of that error. In our tests on five, that gap lay from 1.5 eV under the measured edge of absorption to 0.3 above it.", "The remaining notes are on the crystal's structure and ground state.", "Nearly all the compounds of Fr from which the hull is built are copies of like elements' compounds, so a missing competing phase is likelier than usual.", "The gap of a halide in r²SCAN+rVV10 is typically 25 to 35% too narrow, by our tests.", "With spin–orbit coupling a gap in r²SCAN+rVV10 is usually too narrow, so it needn't be nearer the real one than the gap without."], "caution": "Some of these results are doubtful; see the notes after them.", "values": {"refractive_index_at_long_wavelengths": 1.69, "electronic_permittivity": 2.87, "refractive_index_at_589_nm": 1.73, "birefringence_at_long_wavelengths": 0.004, "birefringence_at_589_nm": 0.004, "abbe_number": 30, "onset_of_direct_absorption_at_1_per_μm_eV": 4.64, "onset_above_band_gap_eV": 0.04, "onset_of_direct_absorption_at_10_per_μm_eV": 5.49, "direct_absorption_at_589_nm_per_μm": 0, "efficiency_of_an_ideal_solar_cell_0.5_μm_thick_by_direct_absorption_percent": 0.0}, "structure": {"cell": {"a": 5.366, "c": 26.287}, "sites": [["Fr", "6c", 0, 0, 0.2439], ["I", "3a", 0, 0, 0], ["Br", "3b", 0, 0, 0.5]], "relaxed_in": "r²SCAN+rVV10", "starting_structure": "a guess, made by putting other elements into another crystal's structure, with its cell estimated from like compounds, by learned potentials and a fit to DFT's volumes"}, "ground_state": {"method": "r²SCAN+rVV10", "program": "dft", "energy_above_hull_meV_per_atom": 58, "magnetic_order": "none"}, "notes_on_the_results": {"notes": ["Every transition is moved up by 0.57 eV, which makes the least direct gap 4.60 eV, as in HSE06. That is also its band gap.", "The transition across r²SCAN+rVV10's least direct gap, at Γ, is allowed: its Kane energy 2|p|²/m is 3.33 eV, as a mean over polarisations (5.0 across c and 0.00 along c). That is summed over the 2 transitions within about 0.03 eV of the lowest.", "Some polarisation reaches 1 per μm at 4.62 eV, and at 4.76 eV all of them do, a spread of 0.14 eV. By axis, it is first reached at 4.62 eV across c and 4.76 eV along c.", "Up to 12 eV, the mean ε₂, smoothed by 0.1 eV, has peaks of 3.3 at 7.0 eV and 4.5 at 8.8 eV.", "Spin–orbit coupling, which is left out, narrows the least direct gap by 0.35 eV, and may move the onsets by as much."]}, "run_times": {"this_property": ["HSE06 single point with band energies (4 atoms, 36 k-points, bands at 2 k-points): 10 s on 16 vCPUs (Intel Xeon).", "r²SCAN+rVV10 single point with independent-particle optics, 2 runs (4 atoms, 108 k-points): 25 s (1 k-point for the optics, 16 empty bands) and 4.4 min (36 empty bands, k·p interpolation between the k-points) on 4 vCPUs (Intel Xeon).", "Together these used 22 vCPU-minutes."]}}